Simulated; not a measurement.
{"material": "Cd on AlGaSb₂(110)", "family": "semiconductors under one contact", "design": {"semiconductor": "AlGaSb2", "face": "(110)", "contact": "Cd"}, "name": "Cd on AlGaSb₂(110)", "semiconductor": "AlGaSb2", "semiconductor_face": "(110)", "contact": "Cd", "contact_structure": "hcp", "contact_space_group": "P6_3/mmc", "spin": "none, so any magnetic order is left out", "terminating_element": null, "segregated_element": null, "method": "Periodic cells of alternating semiconductor and contact, each with two interfaces and its own orientation of the contact, which takes the strain. The learned potential PET-MAD chose each cell's endings and arrangement. Our DFT code then relaxed all but the semiconductor's middle in r²SCAN (PAW, 480 eV). A barrier joins r²SCAN's Fermi level to the bulk's HSE06 band edges through the electrostatic potential in that middle, with spin–orbit coupling in the valence edge. It and the interface energy are means of the cell's two interfaces. The interface energy is against the bulk semiconductor and the strained contact, whose strain energy is the learned potential's, at the chemical potentials given, which are in the middle of any range that is left free, and against the pure element for any added atoms. That with no reservoir has each cell at the potentials that favour it least, of those that the two crystals allow with the difference between the two mixed elements held as given. A relaxation has settled once its forces are under 0.12 eV/Å and the next step promises under 0.03 eV, or once they are under 0.35 eV/Å and two steps have gained under 0.03 eV.", "check_against_measurements": {"summary": "The calculated electron barriers were compared with 84 published values, for cleanly laid metals and a few silicides on 16 semiconductors, and their difference between two semiconductors under one contact was 0.42 eV off (root mean square), or 0.38 eV without two partly finished cases. Diamond, SiC, GaN and ZnO were then set aside, as their barriers had been 0.6 to 1.2 eV off in separate checks of changing the contact, and on the other eleven it was 0.30 eV off, against 0.58 eV for predicting none, with barriers that were 0.16 eV too low on average, and nearly 0.4 eV on ZnS, ZnTe and CdTe. The difference between two contacts on one III–V crystal was worse than predicting none, and so was that between two nitrides or other such compounds on Si or Ge. On Ge, counting a later comparison, six of the seven contacts that were calculated under 0.35 eV measure 0.49 to 0.60. The ordered alloys, InAs, GaSb, AlSb, AlP, BP, BAs, BeTe, CdSe, the polar faces of CdS, compound contacts on any of these but Si and Ge, hole barriers, interface energies and the effect of changing the face are unchecked.", "properties": {"electron barrier": {"bar": "missed, with an error in a change of 0.42 eV, against a bar of 0.40 and 1.50 for predicting no change, once two partly finished cases are counted", "least_change_taken_as_resolved": "0.45 eV"}}, "failed": {"a barrier's change between two contacts on one III–V crystal": "an error in a change of 0.22 eV, against a bar of 0.40 and 0.17 for predicting no change", "a barrier's change between two nitrides or other such compounds on Si or Ge": "an error in a change of 0.36 eV, against a bar of 0.40 and 0.26 for predicting no change"}}, "notes": ["every interface is clean and at 0 K; the search lets the outer 3 to 4 Å of each crystal mix, which for a reactive metal can take up most or all of the contact, as that may be only 11 Å thick", "the search is short and can miss the lowest arrangement, and the barriers have no image lowering or band bending", "the k-mesh is shifted to leave out the zone's centre, so states at a band's very edge aren't sampled; a negative barrier means that the Fermi level lies in the band, and its size is rough", "VASP supplied the band edges' small steps from the k-mesh to the true extrema, and the spin–orbit shift", "the two mixed elements' chemical potentials differ as the energies of formation of AlSb and GaSb do, or as nearly as the contact allows", "AlGaSb₂ is an ordered crystal, which stands for the alloy with equal parts", "a parent compound's calculated gap is 0.2 to 0.4 eV too narrow, so this crystal's is probably narrower than the real alloy's"], "caution": "Some of these results are doubtful; see the notes after them.", "electron_barrier_eV": 0.65, "hole_barrier_eV": 0.2, "hse06_band_gap_eV": 0.85, "interface_energy_J_per_m2": 0.47, "interface_energy_with_no_reservoir_J_per_m2": 0.5, "values_are": "means over the cells", "cells_without_a_result": 0, "barrier_standard_error_eV": 0.07, "barrier_standard_error_is": "from the 0.14 eV by which such a contact's cells usually scatter", "chemical_potentials_against_the_elements_eV": {"Al": -0.3, "Ga": -0.23, "Sb": -0.23, "Cd": 0.0}, "cells": [{"contact_face": "(10-10)", "contact_strains_percent": [6.5, -2.0], "area_angstrom2": 53.6, "formula": "Al10Cd28Ga11Sb24", "electron_barrier_eV": 0.73, "hole_barrier_eV": 0.11, "interface_energy_J_per_m2": 0.47, "k_mesh": [4, 4, 1], "largest_force_eV_per_angstrom": 0.065, "relaxation_settled": true, "thickest_mixed_layer_angstrom": 0.3, "contact_atoms": 28, "contact_atoms_over_3.6_angstrom_from_the_semiconductors": 16, "structure_from_the_learned_potential": {"lattice_angstrom": [[0.0, 6.152, 0.0], [-8.716, 0.0, 0.0], [-2.759, 1.136, 37.12]], "species": ["Cd", "Cd", "Cd", "Cd", "Cd", "Cd", "Cd", "Ga", "Sb", "Sb", "Sb", "Sb", "Al", "Al", "Ga", "Ga", "Sb", "Sb", "Sb", "Al", "Sb", "Al", "Ga", "Sb", "Ga", "Sb", "Sb", "Al", "Sb", "Al", "Ga", "Sb", "Ga", "Sb", "Sb", "Al", "Sb", "Al", "Ga", "Sb", "Ga", "Sb", "Al", "Al", "Sb", "Sb", "Sb", "Ga", "Ga", "Sb", "Cd", "Cd", "Sb", "Sb", "Cd", "Cd", "Cd", "Cd", "Cd", "Cd", "Cd", "Cd", "Cd", "Cd", "Cd", "Cd", "Cd", "Cd", "Cd", "Cd", "Cd", "Cd", "Cd"], "cartesian_positions_angstrom": [[-5.784, -0.066, -15.361], [-2.823, -0.012, -15.368], [-8.676, 5.853, -15.138], [-2.914, 3.707, -13.779], [-5.809, 3.692, -13.774], [-8.718, 3.387, -13.367], [-4.351, 6.043, -12.44], [0.007, 6.079, -12.208], [-2.098, 1.622, -11.981], [-6.6, 1.617, -11.975], [-4.354, 4.633, -9.904], [0.005, 4.652, -9.84], [-2.182, 3.097, -9.753], [-6.528, 3.099, -9.752], [-4.355, 6.115, -7.681], [0.002, 6.167, -7.638], [-2.184, 1.529, -7.608], [-6.525, 1.527, -7.608], [-4.358, 4.62, -5.448], [-6.537, 3.076, -5.448], [0.0, 4.62, -5.448], [-2.179, 3.076, -5.448], [-4.358, 0.0, -3.269], [-6.537, 1.532, -3.269], [0.0, 0.0, -3.269], [-2.179, 1.532, -3.269], [-4.358, 4.62, -1.09], [-6.537, 3.076, -1.09], [0.0, 4.62, -1.09], [-2.179, 3.076, -1.09], [-4.358, 0.0, 1.09], [-6.537, 1.532, 1.09], [0.0, 0.0, 1.09], [-2.179, 1.532, 1.09], [-4.358, 4.62, 3.269], [-6.537, 3.076, 3.269], [0.0, 4.62, 3.269], [-2.179, 3.076, 3.269], [-4.358, 0.0, 5.448], [-6.537, 1.532, 5.448], [0.0, 0.0, 5.448], [-2.179, 1.532, 5.448], [-2.192, 3.084, 7.609], [-6.535, 3.086, 7.61], [-0.004, 4.611, 7.637], [-4.363, 4.624, 7.654], [-2.188, 1.552, 9.764], [-4.366, 0.018, 9.848], [-8.714, 0.049, 9.781], [-6.532, 1.563, 9.772], [-2.207, 3.169, 12.033], [-6.502, 3.106, 12.096], [-4.377, 5.111, 12.355], [-8.689, 5.124, 12.247], [-2.087, 0.446, 13.619], [-6.624, 0.488, 13.74], [-0.048, 2.713, 14.091], [-4.316, 2.412, 14.069], [-4.221, 4.846, 15.879], [-7.105, 4.562, 15.913], [-1.339, 4.664, 15.97], [-5.634, 1.517, 16.556], [-8.514, 1.261, 16.543], [-2.706, 1.395, 16.453], [-5.662, 4.07, 18.468], [-8.577, 4.281, 18.539], [-2.749, 3.8, 18.435], [-7.064, 0.904, 19.11], [-1.305, 0.894, 19.143], [-4.15, 0.666, 19.118], [-7.11, 3.648, 21.01], [-1.338, 3.696, 21.066], [-4.172, 3.812, 21.028]]}, "structure_relaxed_in_r2scan": {"lattice_angstrom": [[0.0, 6.152, 0.0], [-8.716, 0.0, 0.0], [-2.809, 1.035, 37.15]], "species": ["Cd", "Cd", "Cd", "Cd", "Cd", "Cd", "Cd", "Ga", "Sb", "Sb", "Sb", "Sb", "Al", "Al", "Ga", "Ga", "Sb", "Sb", "Sb", "Al", "Sb", "Al", "Ga", "Sb", "Ga", "Sb", "Sb", "Al", "Sb", "Al", "Ga", "Sb", "Ga", "Sb", "Sb", "Al", "Sb", "Al", "Ga", "Sb", "Ga", "Sb", "Al", "Al", "Sb", "Sb", "Sb", "Ga", "Ga", "Sb", "Cd", "Cd", "Sb", "Sb", "Cd", "Cd", "Cd", "Cd", "Cd", "Cd", "Cd", "Cd", "Cd", "Cd", "Cd", "Cd", "Cd", "Cd", "Cd", "Cd", "Cd", "Cd", "Cd"], "cartesian_positions_angstrom": [[-5.768, -0.035, -15.34], [-2.8, 0.014, -15.405], [-8.667, 5.888, -15.136], [-2.918, 3.665, -13.831], [-5.787, 3.643, -13.795], [-8.718, 3.4, -13.39], [-4.355, 6.028, -12.422], [-0.002, 6.047, -12.18], [-2.106, 1.594, -11.987], [-6.623, 1.596, -11.973], [-4.362, 4.617, -9.885], [-0.005, 4.662, -9.812], [-2.175, 3.08, -9.766], [-6.547, 3.086, -9.754], [-4.359, 6.122, -7.673], [-0.003, 6.172, -7.616], [-2.193, 1.522, -7.61], [-6.529, 1.518, -7.606], [-4.358, 4.62, -5.448], [-6.537, 3.076, -5.448], [0.0, 4.62, -5.448], [-2.179, 3.076, -5.448], [-4.358, 0.0, -3.269], [-6.537, 1.532, -3.269], [0.0, 0.0, -3.269], [-2.179, 1.532, -3.269], [-4.358, 4.62, -1.09], [-6.537, 3.076, -1.09], [0.0, 4.62, -1.09], [-2.179, 3.076, -1.09], [-4.358, 0.0, 1.09], [-6.537, 1.532, 1.09], [0.0, 0.0, 1.09], [-2.179, 1.532, 1.09], [-4.358, 4.62, 3.269], [-6.537, 3.076, 3.269], [0.0, 4.62, 3.269], [-2.179, 3.076, 3.269], [-4.358, 0.0, 5.448], [-6.537, 1.532, 5.448], [0.0, 0.0, 5.448], [-2.179, 1.532, 5.448], [-2.181, 3.099, 7.601], [-6.524, 3.099, 7.606], [0.007, 4.623, 7.632], [-4.354, 4.639, 7.651], [-2.177, 1.565, 9.755], [-4.356, 0.039, 9.831], [-8.705, 0.061, 9.763], [-6.524, 1.577, 9.778], [-2.175, 3.182, 12.025], [-6.483, 3.122, 12.117], [-4.347, 5.125, 12.341], [-8.668, 5.127, 12.24], [-2.066, 0.45, 13.661], [-6.591, 0.498, 13.776], [-0.063, 2.74, 14.106], [-4.302, 2.394, 14.01], [-4.236, 4.806, 15.86], [-7.128, 4.601, 15.914], [-1.349, 4.73, 16.012], [-5.633, 1.584, 16.597], [-8.501, 1.254, 16.576], [-2.718, 1.363, 16.477], [-5.688, 4.077, 18.467], [-8.602, 4.387, 18.612], [-2.758, 3.684, 18.443], [-7.066, 0.886, 19.103], [-1.314, 0.912, 19.135], [-4.157, 0.54, 19.121], [-7.136, 3.513, 20.972], [-1.382, 3.609, 21.051], [-4.188, 3.803, 21.009]]}}, {"contact_face": "(0001)", "contact_strains_percent": [1.3, -5.2], "area_angstrom2": 80.4, "formula": "Al18Cd66Ga21Sb39", "electron_barrier_eV": 0.64, "hole_barrier_eV": 0.21, "interface_energy_J_per_m2": 0.42, "k_mesh": [4, 4, 1], "largest_force_eV_per_angstrom": 0.04, "relaxation_settled": true, "thickest_mixed_layer_angstrom": 0.0, "contact_atoms": 66, "contact_atoms_over_3.6_angstrom_from_the_semiconductors": 51, "structure_from_the_learned_potential": {"lattice_angstrom": [[4.358, 6.152, 0.0], [-8.716, 6.152, 0.0], [-5.218, 0.445, 46.895]], "species": ["Cd", "Cd", "Cd", "Cd", "Cd", "Cd", "Cd", "Cd", "Cd", "Cd", "Cd", "Cd", "Cd", "Cd", "Cd", "Cd", "Cd", "Cd", "Cd", "Cd", "Cd", "Cd", "Ga", "Sb", "Ga", "Ga", "Sb", "Sb", "Sb", "Sb", "Al", "Al", "Sb", "Al", "Ga", "Ga", "Ga", "Sb", "Sb", "Sb", "Sb", "Al", "Sb", "Al", "Sb", "Al", "Ga", "Sb", "Ga", "Sb", "Ga", "Sb", "Sb", "Al", "Sb", "Al", "Sb", "Al", "Ga", "Sb", "Ga", "Sb", "Ga", "Sb", "Sb", "Al", "Sb", "Al", "Sb", "Al", "Ga", "Sb", "Ga", "Sb", "Ga", "Sb", "Sb", "Al", "Al", "Sb", "Sb", "Al", "Sb", "Ga", "Sb", "Ga", "Ga", "Sb", "Al", "Al", "Sb", "Sb", "Al", "Sb", "Sb", "Sb", "Ga", "Ga", "Sb", "Ga", "Cd", "Cd", "Cd", "Cd", "Cd", "Cd", "Cd", "Cd", "Cd", "Cd", "Cd", "Cd", "Cd", "Cd", "Cd", "Cd", "Cd", "Cd", "Cd", "Cd", "Cd", "Cd", "Cd", "Cd", "Cd", "Cd", "Cd", "Cd", "Cd", "Cd", "Cd", "Cd", "Cd", "Cd", "Cd", "Cd", "Cd", "Cd", "Cd", "Cd", "Cd", "Cd", "Cd", "Cd"], "cartesian_positions_angstrom": [[-7.987, 6.65, -18.112], [-2.035, 1.74, -18.371], [-2.825, 7.256, -18.236], [-5.66, 8.504, -18.493], [-0.502, 9.018, -18.501], [-0.07, 6.138, -17.796], [-5.192, 5.632, -17.605], [2.742, 5.015, -17.276], [-3.15, 9.978, -17.258], [-2.46, 4.36, -17.096], [0.402, 3.3, -17.326], [-4.4, 7.831, -15.508], [-0.766, 1.16, -15.445], [-1.628, 6.502, -15.187], [0.684, 8.331, -15.455], [-6.746, 5.966, -15.055], [1.22, 5.542, -14.618], [1.636, 2.671, -14.527], [-1.993, 9.294, -14.327], [-3.995, 4.884, -14.372], [-4.734, 10.531, -14.105], [-1.17, 3.805, -13.828], [-0.036, 6.215, -12.099], [-2.116, 1.639, -12.062], [-4.343, 6.17, -12.047], [-4.382, 12.234, -12.016], [-6.572, 7.649, -11.954], [-2.2, 7.776, -11.941], [0.018, 4.649, -9.874], [-4.334, 4.641, -9.836], [-2.165, 3.092, -9.816], [2.158, 3.06, -9.803], [-4.379, 10.741, -9.798], [-2.157, 9.27, -9.758], [0.012, 6.151, -7.648], [-4.35, 6.156, -7.638], [-4.367, 12.298, -7.633], [2.187, 7.703, -7.636], [-6.543, 7.682, -7.62], [-2.165, 7.691, -7.616], [-4.358, 4.62, -5.448], [-2.179, 9.228, -5.448], [-4.358, 10.772, -5.448], [2.179, 3.076, -5.448], [0.0, 4.62, -5.448], [-2.179, 3.076, -5.448], [-4.358, 6.152, -3.269], [-2.179, 7.684, -3.269], [4.358, 6.152, -3.269], [-6.537, 7.684, -3.269], [0.0, 6.152, -3.269], [2.179, 7.684, -3.269], [-4.358, 4.62, -1.09], [-2.179, 9.228, -1.09], [-4.358, 10.772, -1.09], [2.179, 3.076, -1.09], [0.0, 4.62, -1.09], [-2.179, 3.076, -1.09], [-4.358, 6.152, 1.09], [-2.179, 7.684, 1.09], [4.358, 6.152, 1.09], [-6.537, 7.684, 1.09], [0.0, 6.152, 1.09], [2.179, 7.684, 1.09], [-4.358, 4.62, 3.269], [-2.179, 9.228, 3.269], [-4.358, 10.772, 3.269], [2.179, 3.076, 3.269], [0.0, 4.62, 3.269], [-2.179, 3.076, 3.269], [-4.358, 6.152, 5.448], [-2.179, 7.684, 5.448], [4.358, 6.152, 5.448], [-6.537, 7.684, 5.448], [0.0, 6.152, 5.448], [2.179, 7.684, 5.448], [-4.37, 4.607, 7.621], [-6.543, 9.222, 7.631], [-2.181, 3.08, 7.616], [0.0, 4.616, 7.632], [-4.363, 10.764, 7.633], [-2.19, 9.218, 7.627], [2.182, 7.696, 9.79], [-4.382, 6.13, 9.809], [-6.545, 7.692, 9.82], [0.002, 6.153, 9.82], [-4.364, 12.3, 9.82], [-2.198, 7.667, 9.797], [2.166, 3.076, 12.005], [-2.167, 3.108, 11.944], [-4.4, 4.569, 11.973], [0.011, 4.645, 12.026], [-2.224, 9.195, 11.979], [-4.366, 10.778, 12.025], [-2.175, 1.624, 14.138], [-6.513, 7.739, 14.244], [-0.002, 6.232, 14.189], [-4.399, 6.057, 14.188], [-2.256, 7.655, 14.153], [-0.072, -0.032, 14.275], [-5.479, 10.043, 15.957], [-4.691, 4.433, 16.312], [0.48, 5.052, 16.548], [-1.914, 3.245, 16.46], [-3.185, 11.671, 16.879], [-2.664, 8.829, 16.737], [0.866, 2.236, 17.186], [0.062, 7.845, 17.58], [2.854, 6.697, 17.755], [-2.31, 5.993, 17.397], [-5.045, 7.241, 17.625], [-1.653, 11.178, 19.499], [1.884, 4.367, 19.232], [-3.214, 3.818, 19.478], [-4.374, 12.081, 20.584], [-4.022, 9.425, 19.442], [-0.861, 5.509, 20.011], [-0.461, 2.648, 20.026], [-1.302, 8.377, 20.251], [-3.637, 6.582, 20.655], [1.508, 7.114, 20.622], [-6.412, 7.793, 20.38], [2.819, 6.395, 23.552], [-1.952, 3.139, 22.659], [-4.782, 4.338, 22.43], [-7.44, 5.261, 23.666], [0.43, 4.829, 22.702], [-2.314, 5.813, 23.677], [-5.113, 7.046, 23.382], [0.847, 1.968, 23.017], [0.028, 7.65, 23.254], [-2.725, 8.68, 22.842], [-5.455, 9.892, 22.372], [-4.631, 11.75, 26.615], [-0.639, 2.309, 25.666], [-3.48, 3.56, 25.453], [-1.783, 10.636, 26.676], [1.716, 4.047, 25.466], [-0.978, 5.001, 26.646], [-3.812, 6.238, 26.461], [-6.581, 7.327, 26.015], [1.33, 6.816, 26.213], [-1.426, 7.878, 25.84], [-4.168, 9.101, 25.51]]}, "structure_relaxed_in_r2scan": {"lattice_angstrom": [[4.358, 6.152, 0.0], [-8.716, 6.152, 0.0], [-5.1, 0.462, 46.937]], "species": ["Cd", "Cd", "Cd", "Cd", "Cd", "Cd", "Cd", "Cd", "Cd", "Cd", "Cd", "Cd", "Cd", "Cd", "Cd", "Cd", "Cd", "Cd", "Cd", "Cd", "Cd", "Cd", "Ga", "Sb", "Ga", "Ga", "Sb", "Sb", "Sb", "Sb", "Al", "Al", "Sb", "Al", "Ga", "Ga", "Ga", "Sb", "Sb", "Sb", "Sb", "Al", "Sb", "Al", "Sb", "Al", "Ga", "Sb", "Ga", "Sb", "Ga", "Sb", "Sb", "Al", "Sb", "Al", "Sb", "Al", "Ga", "Sb", "Ga", "Sb", "Ga", "Sb", "Sb", "Al", "Sb", "Al", "Sb", "Al", "Ga", "Sb", "Ga", "Sb", "Ga", "Sb", "Sb", "Al", "Al", "Sb", "Sb", "Al", "Sb", "Ga", "Sb", "Ga", "Ga", "Sb", "Al", "Al", "Sb", "Sb", "Al", "Sb", "Sb", "Sb", "Ga", "Ga", "Sb", "Ga", "Cd", "Cd", "Cd", "Cd", "Cd", "Cd", "Cd", "Cd", "Cd", "Cd", "Cd", "Cd", "Cd", "Cd", "Cd", "Cd", "Cd", "Cd", "Cd", "Cd", "Cd", "Cd", "Cd", "Cd", "Cd", "Cd", "Cd", "Cd", "Cd", "Cd", "Cd", "Cd", "Cd", "Cd", "Cd", "Cd", "Cd", "Cd", "Cd", "Cd", "Cd", "Cd", "Cd", "Cd"], "cartesian_positions_angstrom": [[-8.012, 6.655, -18.108], [-2.066, 1.712, -18.378], [-2.855, 7.248, -18.267], [-5.68, 8.479, -18.476], [-0.538, 9.023, -18.558], [-0.076, 6.131, -17.814], [-5.21, 5.63, -17.606], [2.711, 5.006, -17.283], [-3.161, 9.975, -17.247], [-2.494, 4.384, -17.172], [0.358, 3.28, -17.205], [-4.395, 7.83, -15.514], [-0.78, 1.116, -15.4], [-1.668, 6.51, -15.187], [0.671, 8.333, -15.512], [-6.745, 5.985, -15.057], [1.168, 5.53, -14.612], [1.671, 2.684, -14.447], [-1.973, 9.305, -14.341], [-3.998, 4.89, -14.392], [-4.718, 10.568, -14.148], [-1.215, 3.752, -13.945], [0.014, 6.242, -12.073], [-2.071, 1.66, -12.04], [-4.31, 6.144, -12.036], [-4.366, 12.212, -12.0], [-6.55, 7.608, -11.925], [-2.171, 7.775, -11.957], [0.042, 4.662, -9.864], [-4.317, 4.648, -9.812], [-2.139, 3.108, -9.788], [2.176, 3.054, -9.791], [-4.365, 10.736, -9.776], [-2.135, 9.268, -9.754], [0.019, 6.155, -7.64], [-4.344, 6.16, -7.626], [-4.357, 12.295, -7.624], [2.199, 7.692, -7.629], [-6.538, 7.672, -7.616], [-2.16, 7.683, -7.616], [-4.358, 4.62, -5.448], [-2.179, 9.228, -5.448], [-4.358, 10.772, -5.448], [2.179, 3.076, -5.448], [0.0, 4.62, -5.448], [-2.179, 3.076, -5.448], [-4.358, 6.152, -3.269], [-2.179, 7.684, -3.269], [4.358, 6.152, -3.269], [-6.537, 7.684, -3.269], [0.0, 6.152, -3.269], [2.179, 7.684, -3.269], [-4.358, 4.62, -1.09], [-2.179, 9.228, -1.09], [-4.358, 10.772, -1.09], [2.179, 3.076, -1.09], [0.0, 4.62, -1.09], [-2.179, 3.076, -1.09], [-4.358, 6.152, 1.09], [-2.179, 7.684, 1.09], [4.358, 6.152, 1.09], [-6.537, 7.684, 1.09], [0.0, 6.152, 1.09], [2.179, 7.684, 1.09], [-4.358, 4.62, 3.269], [-2.179, 9.228, 3.269], [-4.358, 10.772, 3.269], [2.179, 3.076, 3.269], [0.0, 4.62, 3.269], [-2.179, 3.076, 3.269], [-4.358, 6.152, 5.448], [-2.179, 7.684, 5.448], [4.358, 6.152, 5.448], [-6.537, 7.684, 5.448], [0.0, 6.152, 5.448], [2.179, 7.684, 5.448], [-4.373, 4.619, 7.619], [-6.547, 9.23, 7.629], [-2.184, 3.087, 7.614], [-0.004, 4.632, 7.631], [-4.366, 10.779, 7.635], [-2.193, 9.224, 7.626], [2.175, 7.703, 9.786], [-4.384, 6.142, 9.802], [-6.549, 7.691, 9.814], [-0.005, 6.174, 9.81], [-4.373, 12.316, 9.818], [-2.206, 7.672, 9.797], [2.146, 3.096, 11.988], [-2.174, 3.134, 11.93], [-4.406, 4.599, 11.958], [-0.003, 4.675, 12.003], [-2.222, 9.214, 11.971], [-4.378, 10.789, 12.008], [-2.195, 1.645, 14.123], [-6.532, 7.748, 14.227], [-0.014, 6.225, 14.202], [-4.412, 6.045, 14.214], [-2.27, 7.648, 14.124], [-0.096, -0.014, 14.261], [-5.477, 10.017, 16.019], [-4.67, 4.439, 16.35], [0.434, 5.057, 16.569], [-1.903, 3.221, 16.466], [-3.173, 11.672, 16.87], [-2.651, 8.831, 16.686], [0.865, 2.25, 17.172], [0.051, 7.847, 17.577], [2.837, 6.665, 17.672], [-2.327, 5.997, 17.402], [-5.052, 7.231, 17.598], [-1.649, 11.154, 19.493], [1.906, 4.338, 19.221], [-3.214, 3.805, 19.44], [-4.409, 12.053, 20.513], [-4.007, 9.376, 19.394], [-0.846, 5.5, 19.98], [-0.464, 2.632, 20.022], [-1.283, 8.36, 20.28], [-3.622, 6.556, 20.65], [1.497, 7.128, 20.583], [-6.403, 7.763, 20.377], [2.832, 6.379, 23.499], [-1.95, 3.106, 22.704], [-4.744, 4.296, 22.465], [-7.428, 5.233, 23.698], [0.417, 4.816, 22.688], [-2.299, 5.792, 23.73], [-5.104, 7.015, 23.339], [0.871, 1.955, 23.042], [0.04, 7.616, 23.292], [-2.717, 8.655, 22.854], [-5.443, 9.865, 22.375], [-4.623, 11.783, 26.541], [-0.639, 2.326, 25.661], [-3.451, 3.55, 25.528], [-1.762, 10.635, 26.756], [1.697, 4.069, 25.469], [-0.982, 5.028, 26.695], [-3.823, 6.271, 26.405], [-6.572, 7.338, 25.997], [1.336, 6.835, 26.213], [-1.428, 7.895, 25.845], [-4.171, 9.104, 25.51]]}}, {"contact_face": "(0001)", "contact_strains_percent": [1.1, -5.1], "area_angstrom2": 80.4, "formula": "Al18Cd51Ga20Sb39", "electron_barrier_eV": 0.59, "hole_barrier_eV": 0.26, "interface_energy_J_per_m2": 0.48, "k_mesh": [4, 4, 1], "largest_force_eV_per_angstrom": 0.054, "relaxation_settled": true, "thickest_mixed_layer_angstrom": 0.0, "contact_atoms": 51, "contact_atoms_over_3.6_angstrom_from_the_semiconductors": 36, "structure_from_the_learned_potential": {"lattice_angstrom": [[4.358, 6.152, 0.0], [-8.716, 6.152, 0.0], [-3.594, 0.791, 42.546]], "species": ["Cd", "Cd", "Cd", "Cd", "Cd", "Cd", "Cd", "Cd", "Cd", "Cd", "Cd", "Cd", "Cd", "Cd", "Cd", "Cd", "Cd", "Cd", "Cd", "Cd", "Cd", "Cd", "Cd", "Ga", "Ga", "Sb", "Sb", "Ga", "Sb", "Sb", "Sb", "Al", "Al", "Al", "Sb", "Ga", "Ga", "Sb", "Sb", "Sb", "Ga", "Sb", "Al", "Sb", "Al", "Sb", "Al", "Ga", "Sb", "Ga", "Sb", "Ga", "Sb", "Sb", "Al", "Sb", "Al", "Sb", "Al", "Ga", "Sb", "Ga", "Sb", "Ga", "Sb", "Sb", "Al", "Sb", "Al", "Sb", "Al", "Ga", "Sb", "Ga", "Sb", "Ga", "Sb", "Sb", "Sb", "Sb", "Al", "Al", "Al", "Ga", "Ga", "Sb", "Sb", "Ga", "Sb", "Sb", "Sb", "Al", "Al", "Sb", "Al", "Ga", "Ga", "Sb", "Sb", "Sb", "Cd", "Cd", "Cd", "Cd", "Cd", "Cd", "Cd", "Cd", "Cd", "Cd", "Cd", "Cd", "Cd", "Cd", "Cd", "Cd", "Cd", "Cd", "Cd", "Cd", "Cd", "Cd", "Cd", "Cd", "Cd", "Cd", "Cd", "Cd"], "cartesian_positions_angstrom": [[-3.323, 8.086, -18.864], [1.389, 6.438, -18.473], [-5.349, 10.303, -18.574], [-0.505, 8.687, -18.344], [-6.264, 7.464, -18.3], [-1.412, 5.782, -18.753], [0.482, 3.544, -18.393], [-4.234, 5.379, -18.037], [-0.263, 0.82, -17.461], [-6.929, 4.548, -17.388], [-2.218, 3.423, -17.078], [-4.439, 8.717, -16.051], [2.194, 5.172, -15.815], [0.308, 7.522, -15.659], [-2.389, 6.461, -15.78], [-5.196, 5.975, -15.047], [-3.701, 11.86, -14.787], [-1.253, 1.938, -14.762], [1.6, 2.454, -14.854], [-1.838, 9.247, -14.574], [-0.319, 4.74, -14.353], [-3.358, 3.958, -13.858], [-4.745, 9.744, -13.19], [-0.098, 6.142, -12.102], [-4.254, 6.039, -12.119], [2.09, 7.72, -12.038], [-2.236, 7.82, -12.046], [4.305, 6.162, -12.029], [-6.448, 7.665, -11.979], [-0.002, 4.636, -9.865], [-4.336, 4.61, -9.832], [-2.16, 3.079, -9.815], [2.188, 3.093, -9.798], [-2.181, 9.259, -9.807], [-4.353, 10.809, -9.769], [-0.005, 6.137, -7.648], [-4.347, 6.153, -7.643], [2.17, 7.694, -7.631], [-2.172, 7.701, -7.638], [-6.525, 7.701, -7.627], [-0.0, 0.036, -7.593], [-4.358, 4.62, -5.448], [-2.179, 9.228, -5.448], [-4.358, 10.772, -5.448], [2.179, 3.076, -5.448], [0.0, 4.62, -5.448], [-2.179, 3.076, -5.448], [-4.358, 6.152, -3.269], [-2.179, 7.684, -3.269], [4.358, 6.152, -3.269], [-6.537, 7.684, -3.269], [0.0, 6.152, -3.269], [2.179, 7.684, -3.269], [-4.358, 4.62, -1.09], [-2.179, 9.228, -1.09], [-4.358, 10.772, -1.09], [2.179, 3.076, -1.09], [0.0, 4.62, -1.09], [-2.179, 3.076, -1.09], [-4.358, 6.152, 1.09], [-2.179, 7.684, 1.09], [4.358, 6.152, 1.09], [-6.537, 7.684, 1.09], [0.0, 6.152, 1.09], [2.179, 7.684, 1.09], [-4.358, 4.62, 3.269], [-2.179, 9.228, 3.269], [-4.358, 10.772, 3.269], [2.179, 3.076, 3.269], [0.0, 4.62, 3.269], [-2.179, 3.076, 3.269], [-4.358, 6.152, 5.448], [-2.179, 7.684, 5.448], [4.358, 6.152, 5.448], [-6.537, 7.684, 5.448], [0.0, 6.152, 5.448], [2.179, 7.684, 5.448], [-4.365, 10.761, 7.608], [-0.004, 4.598, 7.605], [-4.354, 4.606, 7.63], [-2.184, 9.228, 7.633], [-6.537, 9.219, 7.622], [-2.185, 3.056, 7.652], [-0.021, 6.17, 9.743], [4.349, 6.154, 9.775], [-2.189, 7.691, 9.82], [-6.529, 7.657, 9.782], [-4.342, 6.111, 9.835], [2.17, 7.69, 9.864], [-4.351, 10.728, 11.922], [-0.049, 4.627, 11.9], [2.134, 3.096, 11.907], [-2.132, 9.229, 12.0], [-4.339, 4.647, 12.073], [-2.199, 3.036, 12.103], [-4.35, 12.166, 14.156], [0.007, 6.138, 14.091], [-6.726, 7.918, 14.207], [2.216, 7.644, 14.394], [-2.035, 8.003, 14.418], [-4.434, 6.256, 14.436], [-4.235, 3.379, 15.694], [0.369, 3.789, 15.577], [-2.606, 10.79, 15.949], [-5.414, 10.208, 15.895], [-2.029, 5.319, 15.939], [-1.327, 1.73, 17.372], [-5.171, 6.37, 17.523], [0.402, 7.483, 18.807], [1.472, 2.462, 18.012], [-2.46, 6.966, 18.499], [2.354, 5.338, 18.718], [-4.409, 9.138, 18.489], [-3.551, 12.04, 18.71], [-1.627, 9.765, 18.951], [-0.453, 4.657, 18.487], [-3.244, 4.068, 18.351], [-5.25, 10.418, 21.472], [-6.048, 7.568, 20.668], [-2.454, 11.024, 21.852], [1.522, 6.522, 22.043], [0.69, 3.748, 21.063], [4.275, 7.096, 21.448], [-0.457, 8.803, 22.131], [-1.271, 5.981, 21.282], [-2.122, 3.037, 20.964], [-3.262, 8.186, 21.324], [-4.106, 5.322, 20.96]]}, "structure_relaxed_in_r2scan": {"lattice_angstrom": [[4.358, 6.152, 0.0], [-8.716, 6.152, 0.0], [-3.502, 0.874, 42.517]], "species": ["Cd", "Cd", "Cd", "Cd", "Cd", "Cd", "Cd", "Cd", "Cd", "Cd", "Cd", "Cd", "Cd", "Cd", "Cd", "Cd", "Cd", "Cd", "Cd", "Cd", "Cd", "Cd", "Cd", "Ga", "Ga", "Sb", "Sb", "Ga", "Sb", "Sb", "Sb", "Al", "Al", "Al", "Sb", "Ga", "Ga", "Sb", "Sb", "Sb", "Ga", "Sb", "Al", "Sb", "Al", "Sb", "Al", "Ga", "Sb", "Ga", "Sb", "Ga", "Sb", "Sb", "Al", "Sb", "Al", "Sb", "Al", "Ga", "Sb", "Ga", "Sb", "Ga", "Sb", "Sb", "Al", "Sb", "Al", "Sb", "Al", "Ga", "Sb", "Ga", "Sb", "Ga", "Sb", "Sb", "Sb", "Sb", "Al", "Al", "Al", "Ga", "Ga", "Sb", "Sb", "Ga", "Sb", "Sb", "Sb", "Al", "Al", "Sb", "Al", "Ga", "Ga", "Sb", "Sb", "Sb", "Cd", "Cd", "Cd", "Cd", "Cd", "Cd", "Cd", "Cd", "Cd", "Cd", "Cd", "Cd", "Cd", "Cd", "Cd", "Cd", "Cd", "Cd", "Cd", "Cd", "Cd", "Cd", "Cd", "Cd", "Cd", "Cd", "Cd", "Cd"], "cartesian_positions_angstrom": [[-3.352, 8.07, -18.883], [1.34, 6.427, -18.377], [-5.403, 10.283, -18.554], [-0.531, 8.66, -18.348], [-6.272, 7.434, -18.257], [-1.451, 5.757, -18.794], [0.443, 3.511, -18.392], [-4.234, 5.351, -17.981], [-0.286, 0.783, -17.518], [-6.955, 4.536, -17.388], [-2.206, 3.397, -17.081], [-4.422, 8.737, -16.06], [2.201, 5.19, -15.757], [0.32, 7.557, -15.619], [-2.371, 6.457, -15.811], [-5.221, 6.021, -15.035], [-3.697, 11.9, -14.791], [-1.241, 1.914, -14.756], [1.601, 2.48, -14.786], [-1.828, 9.255, -14.57], [-0.356, 4.732, -14.38], [-3.345, 3.98, -13.968], [-4.736, 9.756, -13.238], [-0.089, 6.126, -12.117], [-4.234, 6.077, -12.113], [2.11, 7.708, -12.025], [-2.2, 7.824, -12.038], [4.316, 6.145, -11.999], [-6.443, 7.662, -11.943], [0.006, 4.646, -9.854], [-4.326, 4.62, -9.842], [-2.149, 3.076, -9.817], [2.194, 3.1, -9.766], [-2.173, 9.254, -9.796], [-4.342, 10.809, -9.737], [0.004, 6.134, -7.643], [-4.342, 6.15, -7.646], [2.169, 7.692, -7.63], [-2.163, 7.685, -7.631], [-6.524, 7.684, -7.613], [-0.005, 0.039, -7.583], [-4.358, 4.62, -5.448], [-2.179, 9.228, -5.448], [-4.358, 10.772, -5.448], [2.179, 3.076, -5.448], [0.0, 4.62, -5.448], [-2.179, 3.076, -5.448], [-4.358, 6.152, -3.269], [-2.179, 7.684, -3.269], [4.358, 6.152, -3.269], [-6.537, 7.684, -3.269], [0.0, 6.152, -3.269], [2.179, 7.684, -3.269], [-4.358, 4.62, -1.09], [-2.179, 9.228, -1.09], [-4.358, 10.772, -1.09], [2.179, 3.076, -1.09], [0.0, 4.62, -1.09], [-2.179, 3.076, -1.09], [-4.358, 6.152, 1.09], [-2.179, 7.684, 1.09], [4.358, 6.152, 1.09], [-6.537, 7.684, 1.09], [0.0, 6.152, 1.09], [2.179, 7.684, 1.09], [-4.358, 4.62, 3.269], [-2.179, 9.228, 3.269], [-4.358, 10.772, 3.269], [2.179, 3.076, 3.269], [0.0, 4.62, 3.269], [-2.179, 3.076, 3.269], [-4.358, 6.152, 5.448], [-2.179, 7.684, 5.448], [4.358, 6.152, 5.448], [-6.537, 7.684, 5.448], [0.0, 6.152, 5.448], [2.179, 7.684, 5.448], [-4.368, 10.773, 7.61], [-0.005, 4.604, 7.6], [-4.358, 4.614, 7.625], [-2.189, 9.231, 7.629], [-6.537, 9.217, 7.623], [-2.187, 3.055, 7.654], [-0.028, 6.163, 9.735], [4.345, 6.152, 9.774], [-2.195, 7.682, 9.807], [-6.536, 7.655, 9.787], [-4.351, 6.122, 9.813], [2.163, 7.676, 9.865], [-4.35, 10.729, 11.903], [-0.062, 4.625, 11.878], [2.127, 3.096, 11.914], [-2.137, 9.219, 11.989], [-4.351, 4.645, 12.031], [-2.212, 3.021, 12.108], [-4.387, 12.17, 14.138], [-0.02, 6.132, 14.079], [-6.772, 7.921, 14.228], [2.184, 7.629, 14.429], [-2.042, 7.986, 14.413], [-4.498, 6.221, 14.427], [-4.276, 3.416, 15.665], [0.338, 3.839, 15.614], [-2.599, 10.864, 16.003], [-5.418, 10.298, 15.951], [-2.094, 5.342, 15.941], [-1.331, 1.741, 17.433], [-5.106, 6.32, 17.589], [0.416, 7.464, 18.862], [1.553, 2.4, 17.883], [-2.424, 6.955, 18.538], [2.361, 5.286, 18.692], [-4.371, 9.135, 18.482], [-3.553, 12.059, 18.782], [-1.609, 9.797, 18.95], [-0.439, 4.609, 18.439], [-3.226, 4.025, 18.338], [-5.247, 10.437, 21.422], [-6.065, 7.598, 20.652], [-2.448, 11.046, 21.831], [1.532, 6.523, 22.016], [0.689, 3.758, 21.022], [4.294, 7.131, 21.56], [-0.448, 8.828, 22.133], [-1.268, 5.986, 21.276], [-2.115, 3.033, 20.986], [-3.246, 8.187, 21.309], [-4.092, 5.322, 20.96]]}}, {"contact_face": "(0001)", "contact_strains_percent": [-2.0, -4.2], "area_angstrom2": 107.2, "formula": "Al24Cd91Ga27Sb52", "electron_barrier_eV": 0.64, "hole_barrier_eV": 0.21, "interface_energy_J_per_m2": 0.5, "k_mesh": [4, 2, 1], "largest_force_eV_per_angstrom": 0.055, "relaxation_settled": true, "thickest_mixed_layer_angstrom": 0.0, "contact_atoms": 91, "contact_atoms_over_3.6_angstrom_from_the_semiconductors": 71, "structure_from_the_learned_potential": {"lattice_angstrom": [[-8.716, 0.0, 0.0], [-4.358, -12.304, 0.0], [2.923, -0.776, 47.471]], "species": ["Cd", "Cd", "Cd", "Cd", "Cd", "Cd", "Cd", "Cd", "Cd", "Cd", "Cd", "Cd", "Cd", "Cd", "Cd", "Cd", "Cd", "Cd", "Cd", "Cd", "Cd", "Cd", "Cd", "Cd", "Cd", "Cd", "Cd", "Cd", "Cd", "Cd", "Ga", "Ga", "Ga", "Sb", "Sb", "Sb", "Ga", "Sb", "Sb", "Sb", "Al", "Al", "Sb", "Al", "Sb", "Al", "Ga", "Ga", "Sb", "Sb", "Ga", "Ga", "Sb", "Sb", "Sb", "Al", "Sb", "Al", "Sb", "Al", "Sb", "Al", "Ga", "Sb", "Ga", "Sb", "Ga", "Sb", "Ga", "Sb", "Sb", "Al", "Sb", "Al", "Sb", "Al", "Sb", "Al", "Ga", "Sb", "Ga", "Sb", "Ga", "Sb", "Ga", "Sb", "Sb", "Al", "Sb", "Al", "Sb", "Al", "Sb", "Al", "Ga", "Sb", "Ga", "Sb", "Ga", "Sb", "Ga", "Sb", "Sb", "Sb", "Sb", "Al", "Al", "Sb", "Al", "Al", "Ga", "Ga", "Sb", "Sb", "Sb", "Ga", "Sb", "Ga", "Sb", "Sb", "Al", "Al", "Al", "Al", "Sb", "Sb", "Ga", "Ga", "Sb", "Sb", "Ga", "Sb", "Sb", "Cd", "Cd", "Cd", "Cd", "Cd", "Cd", "Cd", "Cd", "Cd", "Cd", "Cd", "Cd", "Cd", "Cd", "Cd", "Cd", "Cd", "Cd", "Cd", "Cd", "Cd", "Cd", "Cd", "Cd", "Cd", "Cd", "Cd", "Cd", "Cd", "Cd", "Cd", "Cd", "Cd", "Cd", "Cd", "Cd", "Cd", "Cd", "Cd", "Cd", "Cd", "Cd", "Cd", "Cd", "Cd", "Cd", "Cd", "Cd", "Cd", "Cd", "Cd", "Cd", "Cd", "Cd", "Cd", "Cd", "Cd", "Cd", "Cd", "Cd", "Cd"], "cartesian_positions_angstrom": [[-8.651, -4.095, -18.092], [-2.828, -4.07, -18.008], [-11.499, -8.948, -18.059], [-7.233, -11.327, -18.807], [-5.768, -4.072, -18.02], [-4.313, -11.333, -18.784], [-7.209, -6.546, -17.015], [-5.867, -8.881, -18.241], [-10.098, -11.333, -18.835], [-4.296, -1.551, -18.236], [-4.308, -6.613, -17.163], [-7.206, -1.555, -18.27], [-1.386, -1.561, -18.318], [-8.647, -9.173, -17.229], [-10.108, -6.549, -17.066], [-4.297, -4.084, -15.342], [-7.211, -4.166, -15.087], [-5.82, -12.157, -15.77], [-1.373, -4.165, -15.116], [-4.368, -9.542, -15.459], [-8.694, -12.1, -15.733], [-11.569, -12.109, -15.77], [-5.752, -7.071, -14.303], [-10.256, -9.681, -14.586], [-7.154, -9.713, -14.568], [-8.681, -7.182, -14.341], [-2.887, -7.022, -14.325], [-8.66, -1.814, -14.096], [-5.742, -1.885, -13.821], [-2.86, -1.896, -13.795], [-8.704, -5.939, -11.979], [-8.706, -0.058, -12.046], [-4.353, -6.048, -12.028], [-6.574, -10.86, -12.036], [-10.84, -10.851, -12.05], [-6.489, -4.404, -12.009], [-4.352, -0.187, -11.931], [-2.207, -4.404, -12.014], [-8.712, -7.647, -9.892], [-4.351, -7.698, -9.91], [-10.869, -9.238, -9.909], [-6.554, -9.234, -9.904], [-8.713, -1.516, -9.787], [-6.54, -3.046, -9.719], [-4.355, -1.552, -9.67], [-2.172, -3.049, -9.72], [-4.355, -6.199, -7.674], [-8.712, -6.19, -7.648], [-6.528, -10.712, -7.654], [-10.895, -10.715, -7.657], [-4.355, -12.271, -7.621], [-8.713, -12.237, -7.582], [-6.537, -4.653, -7.608], [-2.171, -4.654, -7.607], [-8.716, -7.684, -5.448], [-10.896, -9.228, -5.448], [-4.358, -7.684, -5.448], [-6.537, -9.228, -5.448], [-4.358, -1.532, -5.448], [-6.537, -3.076, -5.448], [-8.716, -1.532, -5.448], [-2.179, -3.076, -5.448], [-8.716, -6.152, -3.269], [-10.896, -10.772, -3.269], [-4.358, -6.152, -3.269], [-6.537, -10.772, -3.269], [-4.358, 0.0, -3.269], [-6.537, -4.62, -3.269], [0.0, 0.0, -3.269], [-2.179, -4.62, -3.269], [-8.716, -7.684, -1.09], [-10.896, -9.228, -1.09], [-4.358, -7.684, -1.09], [-6.537, -9.228, -1.09], [-4.358, -1.532, -1.09], [-6.537, -3.076, -1.09], [-8.716, -1.532, -1.09], [-2.179, -3.076, -1.09], [-8.716, -6.152, 1.09], [-10.896, -10.772, 1.09], [-4.358, -6.152, 1.09], [-6.537, -10.772, 1.09], [-4.358, 0.0, 1.09], [-6.537, -4.62, 1.09], [0.0, 0.0, 1.09], [-2.179, -4.62, 1.09], [-8.716, -7.684, 3.269], [-10.896, -9.228, 3.269], [-4.358, -7.684, 3.269], [-6.537, -9.228, 3.269], [-4.358, -1.532, 3.269], [-6.537, -3.076, 3.269], [-8.716, -1.532, 3.269], [-2.179, -3.076, 3.269], [-8.716, -6.152, 5.448], [-10.896, -10.772, 5.448], [-4.358, -6.152, 5.448], [-6.537, -10.772, 5.448], [-4.358, 0.0, 5.448], [-6.537, -4.62, 5.448], [0.0, 0.0, 5.448], [-2.179, -4.62, 5.448], [-8.718, -1.547, 7.617], [-4.362, -1.54, 7.627], [-4.361, -7.692, 7.626], [-10.898, -9.225, 7.618], [-6.542, -9.227, 7.622], [-8.719, -7.686, 7.639], [-6.54, -3.087, 7.63], [-2.185, -3.085, 7.628], [-8.722, -12.27, 9.779], [-0.005, -0.012, 9.794], [-6.538, -4.63, 9.805], [-10.91, -10.758, 9.802], [-2.186, -4.635, 9.798], [-4.365, -6.172, 9.822], [-6.531, -10.758, 9.809], [-8.719, -6.174, 9.85], [-8.725, -1.611, 11.94], [-4.362, -1.514, 11.956], [-2.215, -3.101, 11.972], [-6.514, -3.096, 11.98], [-10.876, -9.168, 11.949], [-6.579, -9.178, 11.962], [-4.37, -7.681, 12.029], [-8.724, -7.636, 12.08], [-4.366, -12.222, 13.941], [-4.359, 0.044, 14.161], [-10.91, -10.713, 14.138], [-6.53, -10.705, 14.167], [-4.367, -6.204, 14.273], [-6.447, -4.506, 14.234], [-2.277, -4.516, 14.223], [-8.721, -6.235, 14.566], [-4.346, -2.653, 15.348], [-4.346, -7.469, 16.591], [-7.192, -3.044, 16.625], [-10.139, -7.53, 16.958], [-1.49, -3.043, 16.592], [-5.82, -10.041, 16.919], [-11.579, -10.041, 16.869], [-7.279, -7.531, 16.884], [-5.762, -0.466, 16.88], [-8.689, -0.516, 16.673], [-2.898, -0.458, 16.905], [-8.714, -10.114, 17.569], [-5.78, -5.302, 18.106], [-2.931, -5.269, 18.092], [-8.712, -5.089, 18.059], [-11.556, -7.174, 20.96], [-2.73, -2.464, 19.322], [-4.279, -9.278, 19.477], [-8.651, -7.122, 20.308], [-5.756, -7.175, 20.959], [-7.188, 0.286, 19.424], [-5.823, -2.47, 19.291], [-8.637, -2.116, 20.336], [-7.166, -9.617, 20.254], [-4.292, -0.019, 19.876], [-7.197, -4.584, 20.926], [-1.382, 0.266, 19.447], [-4.292, -4.594, 20.801], [-10.144, -9.627, 20.388], [-10.1, -4.588, 20.93], [-5.712, -9.421, 23.216], [-8.608, -9.506, 23.589], [-7.158, -11.844, 22.521], [-11.541, -9.472, 23.346], [-10.089, -11.864, 22.533], [-4.268, -2.086, 22.531], [-12.983, -11.828, 22.229], [-7.159, -1.921, 23.325], [-5.717, -4.454, 23.634], [-1.388, -1.899, 23.351], [-8.628, -4.442, 23.682], [-7.181, -7.007, 24.059], [-2.825, -4.439, 23.657], [-10.067, -7.0, 23.906], [-4.264, -7.006, 24.041], [-5.721, -7.25, 27.387], [-8.624, -7.214, 27.367], [-7.169, -9.628, 26.528], [-11.545, -7.193, 27.338], [-10.093, -9.576, 26.381], [-4.277, 0.259, 25.513], [-4.297, -9.504, 26.187], [-7.185, 0.304, 25.604], [-5.72, -2.207, 26.225], [-1.373, 0.304, 25.626], [-8.64, -2.198, 26.271], [-7.179, -4.779, 26.484], [-2.84, -2.207, 26.248], [-10.084, -4.771, 26.511], [-4.278, -4.788, 26.414]]}, "structure_relaxed_in_r2scan": {"lattice_angstrom": [[-8.716, 0.0, 0.0], [-4.358, -12.304, 0.0], [2.901, -0.839, 47.43]], "species": ["Cd", "Cd", "Cd", "Cd", "Cd", "Cd", "Cd", "Cd", "Cd", "Cd", "Cd", "Cd", "Cd", "Cd", "Cd", "Cd", "Cd", "Cd", "Cd", "Cd", "Cd", "Cd", "Cd", "Cd", "Cd", "Cd", "Cd", "Cd", "Cd", "Cd", "Ga", "Ga", "Ga", "Sb", "Sb", "Sb", "Ga", "Sb", "Sb", "Sb", "Al", "Al", "Sb", "Al", "Sb", "Al", "Ga", "Ga", "Sb", "Sb", "Ga", "Ga", "Sb", "Sb", "Sb", "Al", "Sb", "Al", "Sb", "Al", "Sb", "Al", "Ga", "Sb", "Ga", "Sb", "Ga", "Sb", "Ga", "Sb", "Sb", "Al", "Sb", "Al", "Sb", "Al", "Sb", "Al", "Ga", "Sb", "Ga", "Sb", "Ga", "Sb", "Ga", "Sb", "Sb", "Al", "Sb", "Al", "Sb", "Al", "Sb", "Al", "Ga", "Sb", "Ga", "Sb", "Ga", "Sb", "Ga", "Sb", "Sb", "Sb", "Sb", "Al", "Al", "Sb", "Al", "Al", "Ga", "Ga", "Sb", "Sb", "Sb", "Ga", "Sb", "Ga", "Sb", "Sb", "Al", "Al", "Al", "Al", "Sb", "Sb", "Ga", "Ga", "Sb", "Sb", "Ga", "Sb", "Sb", "Cd", "Cd", "Cd", "Cd", "Cd", "Cd", "Cd", "Cd", "Cd", "Cd", "Cd", "Cd", "Cd", "Cd", "Cd", "Cd", "Cd", "Cd", "Cd", "Cd", "Cd", "Cd", "Cd", "Cd", "Cd", "Cd", "Cd", "Cd", "Cd", "Cd", "Cd", "Cd", "Cd", "Cd", "Cd", "Cd", "Cd", "Cd", "Cd", "Cd", "Cd", "Cd", "Cd", "Cd", "Cd", "Cd", "Cd", "Cd", "Cd", "Cd", "Cd", "Cd", "Cd", "Cd", "Cd", "Cd", "Cd", "Cd", "Cd", "Cd", "Cd"], "cartesian_positions_angstrom": [[-8.663, -4.053, -18.065], [-2.821, -4.027, -17.912], [-11.478, -8.93, -18.043], [-7.225, -11.296, -18.794], [-5.781, -4.024, -17.964], [-4.302, -11.298, -18.814], [-7.214, -6.516, -17.135], [-5.852, -8.876, -18.21], [-10.086, -11.285, -18.826], [-4.301, -1.524, -18.304], [-4.308, -6.577, -17.234], [-7.21, -1.517, -18.348], [-1.393, -1.54, -18.46], [-8.632, -9.152, -17.18], [-10.098, -6.524, -17.136], [-4.316, -4.102, -15.332], [-7.226, -4.206, -15.07], [-5.818, -12.142, -15.76], [-1.398, -4.219, -15.053], [-4.362, -9.507, -15.506], [-8.695, -12.003, -15.76], [-11.574, -12.11, -15.779], [-5.776, -7.016, -14.374], [-10.26, -9.671, -14.563], [-7.137, -9.676, -14.522], [-8.688, -7.169, -14.411], [-2.88, -6.989, -14.396], [-8.671, -1.836, -14.142], [-5.763, -1.896, -13.786], [-2.879, -1.896, -13.78], [-8.698, -5.979, -11.987], [-8.7, -0.099, -12.061], [-4.349, -6.083, -12.043], [-6.581, -10.889, -12.028], [-10.823, -10.875, -12.046], [-6.483, -4.426, -11.992], [-4.351, -0.227, -11.916], [-2.212, -4.434, -11.997], [-8.707, -7.665, -9.885], [-4.347, -7.715, -9.91], [-10.864, -9.258, -9.897], [-6.549, -9.253, -9.893], [-8.715, -1.521, -9.782], [-6.544, -3.062, -9.695], [-4.359, -1.563, -9.647], [-2.174, -3.058, -9.701], [-4.354, -6.205, -7.672], [-8.713, -6.197, -7.647], [-6.53, -10.733, -7.65], [-10.899, -10.733, -7.651], [-4.359, -12.276, -7.618], [-8.716, -12.243, -7.573], [-6.538, -4.677, -7.598], [-2.172, -4.674, -7.601], [-8.716, -7.684, -5.448], [-10.896, -9.228, -5.448], [-4.358, -7.684, -5.448], [-6.537, -9.228, -5.448], [-4.358, -1.532, -5.448], [-6.537, -3.076, -5.448], [-8.716, -1.532, -5.448], [-2.179, -3.076, -5.448], [-8.716, -6.152, -3.269], [-10.896, -10.772, -3.269], [-4.358, -6.152, -3.269], [-6.537, -10.772, -3.269], [-4.358, 0.0, -3.269], [-6.537, -4.62, -3.269], [0.0, 0.0, -3.269], [-2.179, -4.62, -3.269], [-8.716, -7.684, -1.09], [-10.896, -9.228, -1.09], [-4.358, -7.684, -1.09], [-6.537, -9.228, -1.09], [-4.358, -1.532, -1.09], [-6.537, -3.076, -1.09], [-8.716, -1.532, -1.09], [-2.179, -3.076, -1.09], [-8.716, -6.152, 1.09], [-10.896, -10.772, 1.09], [-4.358, -6.152, 1.09], [-6.537, -10.772, 1.09], [-4.358, 0.0, 1.09], [-6.537, -4.62, 1.09], [0.0, 0.0, 1.09], [-2.179, -4.62, 1.09], [-8.716, -7.684, 3.269], [-10.896, -9.228, 3.269], [-4.358, -7.684, 3.269], [-6.537, -9.228, 3.269], [-4.358, -1.532, 3.269], [-6.537, -3.076, 3.269], [-8.716, -1.532, 3.269], [-2.179, -3.076, 3.269], [-8.716, -6.152, 5.448], [-10.896, -10.772, 5.448], [-4.358, -6.152, 5.448], [-6.537, -10.772, 5.448], [-4.358, 0.0, 5.448], [-6.537, -4.62, 5.448], [0.0, 0.0, 5.448], [-2.179, -4.62, 5.448], [-8.72, -1.548, 7.614], [-4.36, -1.534, 7.63], [-4.361, -7.687, 7.627], [-10.897, -9.224, 7.622], [-6.541, -9.225, 7.625], [-8.718, -7.68, 7.636], [-6.536, -3.089, 7.638], [-2.185, -3.091, 7.64], [-8.723, -12.265, 9.781], [-0.008, -0.007, 9.777], [-6.535, -4.651, 9.809], [-10.917, -10.77, 9.807], [-2.184, -4.654, 9.812], [-4.362, -6.183, 9.826], [-6.531, -10.768, 9.813], [-8.717, -6.184, 9.848], [-8.719, -1.631, 11.901], [-4.358, -1.529, 11.939], [-2.214, -3.116, 11.99], [-6.507, -3.115, 11.988], [-10.888, -9.186, 11.956], [-6.564, -9.188, 11.969], [-4.367, -7.665, 12.049], [-8.725, -7.657, 12.064], [-4.355, -12.244, 13.884], [-4.351, -0.01, 14.156], [-10.897, -10.751, 14.165], [-6.526, -10.749, 14.186], [-4.387, -6.224, 14.338], [-6.474, -4.513, 14.25], [-2.29, -4.5, 14.261], [-8.735, -6.251, 14.556], [-4.36, -2.694, 15.466], [-4.33, -7.472, 16.684], [-7.183, -3.022, 16.628], [-10.126, -7.51, 16.913], [-1.457, -3.003, 16.605], [-5.818, -10.026, 16.944], [-11.567, -10.032, 16.907], [-7.264, -7.508, 16.885], [-5.751, -0.43, 16.922], [-8.68, -0.485, 16.683], [-2.892, -0.435, 16.958], [-8.696, -10.099, 17.647], [-5.769, -5.25, 18.132], [-2.897, -5.233, 18.111], [-8.695, -5.081, 18.026], [-11.553, -7.157, 20.935], [-2.748, -2.443, 19.332], [-4.283, -9.327, 19.532], [-8.656, -7.106, 20.29], [-5.759, -7.154, 20.901], [-7.186, 0.29, 19.464], [-5.831, -2.448, 19.336], [-8.641, -2.098, 20.367], [-7.168, -9.612, 20.266], [-4.289, -0.007, 19.885], [-7.204, -4.578, 20.924], [-1.38, 0.276, 19.483], [-4.288, -4.592, 20.83], [-10.139, -9.613, 20.362], [-10.094, -4.585, 20.901], [-5.719, -9.408, 23.202], [-8.61, -9.5, 23.592], [-7.162, -11.832, 22.577], [-11.547, -9.463, 23.335], [-10.086, -11.836, 22.535], [-4.255, -2.073, 22.488], [-12.989, -11.819, 22.282], [-7.146, -1.913, 23.304], [-5.72, -4.425, 23.639], [-1.391, -1.885, 23.373], [-8.636, -4.446, 23.664], [-7.185, -6.986, 23.992], [-2.822, -4.432, 23.636], [-10.069, -6.996, 23.916], [-4.27, -6.982, 23.98], [-5.732, -7.213, 27.211], [-8.618, -7.212, 27.377], [-7.174, -9.609, 26.476], [-11.56, -7.2, 27.326], [-10.101, -9.549, 26.331], [-4.28, 0.299, 25.575], [-4.29, -9.516, 26.173], [-7.19, 0.312, 25.587], [-5.714, -2.189, 26.139], [-1.376, 0.294, 25.707], [-8.643, -2.226, 26.137], [-7.195, -4.77, 26.451], [-2.85, -2.209, 26.163], [-10.09, -4.792, 26.474], [-4.271, -4.766, 26.419]]}}], "notes_on_the_results": {"notes": ["in cell 1 the two interfaces together are rich in the semiconductor's anions, as the search could choose among a face's endings and add atoms; a real contact with fewer to draw on could have another barrier", "the search could add or remove atoms at the chemical potentials given, as if from a reservoir, and the interface energy includes what that gained; had the two crystals been their only source, with pure elements left over or the alloy's proportions shifted, the same cells would give 0.50 J/m², or less if those elements reacted in turn", "in cells 2, 3 and 4 the thin contact has sheared, changed its structure or lost its order, as most atoms in its middle have left its crystal's sites, and the interface energy includes what that gained"]}, "run_times": ["structure search with the learned potential PET-MAD, 5 runs (73 to 194 atoms): 437 to 916 s each on 16 vCPUs (AMD EPYC, Intel Xeon).", "r²SCAN relaxation in our DFT code, 3 runs (73 to 144 atoms): 84 to 590 s each on 16 vCPUs (AMD EPYC, Intel Xeon).", "r²SCAN single point in our DFT code (73 atoms): 213 s on 16 vCPUs (AMD EPYC).", "r²SCAN single point in our DFT code, 3 runs (128 to 194 atoms): 167 to 414 s each on 60 vCPUs (AMD EPYC, Intel Xeon).", "r²SCAN relaxation in our DFT code (194 atoms): 215 s on 60 vCPUs (Intel Xeon)."]}